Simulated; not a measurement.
{"formula": "Nb2Rh2InBi", "space_group": "I-42d", "property": "spin–orbit splittings at the band edges", "method": {"name": "r²SCAN with spin–orbit coupling", "program": "dft", "known_error": "In our tests on 11 semiconductors with no atom heavier than tellurium, r²SCAN's split-off energies were typically 5% under the measured ones (in Carrier and Wei, arXiv:cond-mat/0403409), while its gaps are usually too narrow, and its spin splittings have had only one test against measurement (Sakano et al., arXiv:1205.3005)."}, "notes": ["The bands, and so the gap, were made self-consistent with spin–orbit coupling, with no atom moved.", "The remaining notes are on the crystal's structure and ground state.", "Without spin–orbit coupling, the gap in r²SCAN of a compound of Pb, Bi or Po can be far wider than the real one, as it is in PbTe and Bi₂Te₃."], "caution": "Some of these results are doubtful; see the notes after them.", "values": {"r²SCAN_gap_without_the_coupling_eV": 0.59, "r²SCAN_gap_with_the_coupling_eV": 0.52, "valence_top_at": "Γ", "conduction_bottom_at": "Γ", "valence_spin_splitting_meV": 0, "valence_spin_splitting_coefficient_α_eV_Å": 0.07, "conduction_spin_splitting_meV": 0, "conduction_spin_splitting_coefficient_α_eV_Å": "under 0.05"}, "structure": {"cell": {"a": 6.219, "c": 12.471}, "sites": [["Nb", "8c", 0, 0, 0.2448], ["Rh", "8d", 0.2491, 0.25, 0.125], ["In", "4a", 0, 0, 0], ["Bi", "4b", 0, 0, 0.5]], "relaxed_in": "r²SCAN", "starting_structure": "a calculated one from the Open Quantum Materials Database"}, "ground_state": {"method": "r²SCAN", "program": "dft", "energy_above_hull_meV_per_atom": 13, "magnetic_order": "none"}, "notes_on_the_results": {"notes": ["r²SCAN's gap with the coupling, 0.52 eV, is well under HSE06's with spin–orbit coupling, 0.88, which can make the spin splittings many times too large.", "Without the coupling, neither edge is a threefold level that lies clear of the other bands, so no split-off energy is given.", "Spins at the valence edge: the band's two branches lie within 1 meV of each other. Near Γ they part by 2αk, with a linear coefficient α of 0.07 eV Å across [0 0 1] and next to nothing along it. The two branches carry next to no spin.", "Spins at the conduction edge: the band's two branches lie within 1 meV of each other. Near Γ they have no splitting that is linear in k, or one with a coefficient under 0.05 eV Å. The fit gives about 0.019, which is too small to be resolved here."]}, "run_times": {"this_property": ["r²SCAN+SOC single point with band energies (12 atoms, 75 k-points, with a search for the band edges over many further k-points): 39 s on 16 vCPUs (AMD EPYC)."]}}